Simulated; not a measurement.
{"formula": "CaTiV(PO4)3", "space_group": "Cc", "property": "Bader charges", "method": {"name": "r²SCAN+U (U = 1.4 eV on Ti and 1 eV on V), with Bader's analysis of the density", "program": "our DFT code", "known_error": "In our tests on over 100 crystals, our DFT code's and VASP's mean charges of an element differed by 0.01 e in the median, and by about 0.3 e at most, in perchlorates, where our DFT code's match a calculation with all the electrons."}, "notes": ["Sites are numbered by element in the order of the structure's list, and are given only where an element's atoms differ by 0.05 e or more.", "A Bader charge is not an oxidation state: in a salt it's usually smaller, and in an alloy it also counts how the atoms share the space.", "Our own script averages the atoms' charges, and gives any maximum of the density on a bond between two like atoms of a non-metal or metalloid to those atoms.", "The remaining notes are on the crystal's structure and ground state.", "The crystal's structure is within 0.1 Å of space group R3c.", "In our tests on oxides, the gap in r²SCAN with a U missed measured ones by 0.5 eV on average, and was about as often too wide as too narrow.", "r²SCAN+U can choose the wrong magnetic order, or give one to a crystal that really has none.", "With a U, an order of the d orbitals can distort a crystal far more than it really does."], "caution": "The crystal's structure or ground state is in some doubt; see the notes after the results.", "values": {"mean_charges_e": {"Ca": 1.69, "Ti": 2.49, "V": 2.09, "P": 3.91, "O": -1.5}, "charges_of_unlike_sites_e": {"O1": -1.53, "O2": -1.51, "O3": -1.44, "O4": -1.51, "O5": -1.44, "O6": -1.51, "O7": -1.44, "O8": -1.53, "O9": -1.52, "O10": -1.51, "O11": -1.54, "O12": -1.51}, "mean_basin_volumes_Å3": {"Ca": 13.2, "Ti": 6.9, "V": 7.8, "P": 2.8, "O": 15.9}}, "structure": {"cell": {"a": 14.826, "b": 8.589, "c": 8.78, "beta": 124.33}, "sites": [["Ca", "4a", 0, 0.2497, 0], ["Ti", "4a", 0.1497, 0.2501, 0.4466], ["V", "4a", 0.3581, 0.2494, 0.071], ["P", "4a", 0.1091, 0.1032, 0.7571], ["P", "4a", 0.2524, 0.4599, 0.2569], ["P", "4a", 0.3997, 0.1068, 0.7604], ["O", "4a", 0.0138, 0.1747, 0.755], ["O", "4a", 0.1008, 0.0763, 0.256], ["O", "4a", 0.1031, 0.1449, 0.5799], ["O", "4a", 0.166, 0.3583, 0.2564], ["O", "4a", 0.1869, 0.4379, 0.581], ["O", "4a", 0.2135, 0.159, 0.9293], ["O", "4a", 0.2923, 0.1668, 0.5848], ["O", "4a", 0.3185, 0.4448, 0.9296], ["O", "4a", 0.3316, 0.3513, 0.2485], ["O", "4a", 0.4077, 0.1463, 0.9353], ["O", "4a", 0.4102, 0.0695, 0.2564], ["O", "4a", 0.4921, 0.1859, 0.7567]], "relaxed_in": "r²SCAN+U (U = 1.4 eV on Ti and 1 eV on V)", "starting_structure": "a calculated one from the Materials Project"}, "ground_state": {"method": "r²SCAN+U", "program": "our DFT code", "energy_above_hull_meV_per_atom": 0, "magnetic_order": "ferromagnetic", "kind_of_order_is_decided_in_this_method": false}, "notes_on_the_results": {"notes": ["The remaining notes are on the crystal's structure and ground state.", "The crystal's relaxation began in space group R3c with 36 atoms in the primitive cell, and didn't keep that symmetry.", "The magnetic order is undecided, since the lowest states are too close to rank with confidence.", "The gap depends on the order: in r²SCAN+U and on the same k-points, another state, with opposed spins and no net moment, has a gap that is 0.05 eV wider."]}, "run_times": {"this_property": ["Our DFT code, r²SCAN+U single point with Bader charges (36 atoms, 128 k-points, spin-polarised): 3.6 min on 16 vCPUs (AMD EPYC)."]}}